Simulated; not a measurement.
{"material": "amorphous Ta₀.₇Sm₀.₃O₂.₂ on 4H-SiC", "family": "amorphous insulators on GaN and silicon carbide", "design": {"channel": "4H-SiC", "host": "Ta", "guest": "Sm", "share": 0.3, "nitrogen": 0}, "what": "one cell of amorphous Ta₀.₇Sm₀.₃O₂.₂", "formula": "Sm9Ta21O66", "method": "Quenched from the melt with the learned potential PET-MAD, which also gave the vibrations, and relaxed with its cell in r²SCAN (our DFT code). The gap with vibrations is from one snapshot, so its difference from the gap at rest is noisy. A gap is at Γ. It passes over one filled level for every 20 anions, and up to as many empty ones that are spread over fewer than ten atoms. The optical permittivity is from r²SCAN in VASP.", "check_against_measurements": {"summary": "Barriers for holes were compared with 18 photoemission values from three groups, mostly of simple oxides on GaN. A change of insulator within one group's values was 0.63 eV off, against 1.03 eV for predicting no change, but among the metal oxides alone it was hardly better than predicting no change. Barriers for electrons failed the same check (1.6 eV off, no better than no change), and oxynitrides, the interface's own dipole and the other properties are unchecked.", "properties": {"barrier for holes": {"bar": "missed, with an error in a change of 0.63 eV, where 0.5 was allowed and predicting no change gives 1.03", "least_change_taken_as_resolved": "0.65 eV"}}, "failed": {"barrier for electrons": "an error in a change of 1.63 eV, against a bar of 0.50 and 1.60 for predicting no change"}}, "known_limit": "Against 12 measured cases on GaN and SiC, ten of this method's conduction edges were within about 0.8 eV, as often high as low. MgO's was about 3 eV too low, and that of an oxide of Al and Ti 1.5 eV too high. So a change in the barrier for electrons between insulators was no better than predicting none. Where our DFT code holds a lanthanide's 4f shell in the core, it uses pslibrary's PAW files with an added f projector. That projector was set by agreement with VASP, so a repeat in VASP isn't wholly independent.", "caveats": ["The learned potential treated Sm as Y. DFT has Sm with its 4f shell in the core, so the edges leave out any 4f levels.", "By our own rule, a cell is partly crystallised if its cations' strongest Bragg peak is over half a perfect crystal's. Glassy ones have 0.15 to 0.4 of it, and some lie between.", "The hybrid's gaps of these glasses can miss those of real films by about 2 eV either way. Silica's is 9.9 eV against a measured 8.9 (Afanas'ev and Stesmans, 2000), and MgO's barriers on GaN are 2.3 eV for holes and 0.1 for electrons, against a measured 1.2 and 2.8 (Supardan and colleagues, 2019)."], "quench_ps": 14.7, "partly_crystallised": true, "density_g_cm3": 7.445, "optical_permittivity_zz": 4.025, "gap_ev": {"r2scan": 3.993, "hse06": 5.074, "dielectric_dependent_pbe0": 5.827, "dielectric_dependent_pbe0_with_vibrations": 5.258}, "cations": {"Sm": {"anions_around": 7.333, "median_bond_angstrom": 2.385}, "Ta": {"anions_around": 5.762, "median_bond_angstrom": 1.979}}, "largest_force_left_ev_angstrom": 0.047, "structure_from_learned_potential": {"lattice_angstrom": [[11.166, 0.0, 0.0], [0.0, 11.166, 0.0], [0.0, 0.0, 11.166]], "sites_fractional": [["O", 0.4873, 0.3038, 0.4788], ["O", 0.8444, 0.9862, 0.0236], ["Sm", 0.1813, 0.9807, 0.4585], ["Sm", 0.9205, 0.4853, 0.391], ["O", 0.0791, 0.0027, 0.8353], ["O", 0.2277, 0.2813, 0.0844], ["O", 0.1262, 0.8882, 0.2947], ["O", 0.2798, 0.7699, 0.9826], ["Ta", 0.5672, 0.1647, 0.1853], ["Sm", 0.6297, 0.2236, 0.8021], ["O", 0.7028, 0.7308, 0.5647], ["Ta", 0.0318, 0.7422, 0.6086], ["O", 0.7155, 0.2348, 0.1547], ["Sm", 0.9262, 0.1161, 0.8733], ["O", 0.1673, 0.6049, 0.6126], ["O", 0.4792, 0.3039, 0.2297], ["Ta", 0.8889, 0.2513, 0.1776], ["O", 0.7829, 0.5097, 0.5364], ["O", 0.4667, 0.7404, 0.158], ["O", 0.581, 0.1348, 0.9899], ["Ta", 0.7457, 0.6056, 0.684], ["O", 0.0254, 0.3862, 0.5218], ["O", 0.2, 0.6759, 0.1981], ["Ta", 0.4243, 0.4248, 0.3432], ["Ta", 0.5909, 0.8428, 0.5287], ["O", 0.6266, 0.6542, 0.794], ["Sm", 0.4628, 0.793, 0.8483], ["O", 0.1155, 0.7711, 0.7716], ["O", 0.8631, 0.3978, 0.0827], ["O", 0.3537, 0.4414, 0.7787], ["O", 0.4494, 0.607, 0.9498], ["O", 0.7452, 0.7203, 0.1209], ["Sm", 0.9996, 0.9802, 0.1702], ["Ta", 0.3213, 0.7246, 0.5744], ["Ta", 0.0642, 0.2306, 0.5916], ["O", 0.0219, 0.8987, 0.5701], ["O", 0.7319, 0.0479, 0.822], ["Ta", 0.1465, 0.8676, 0.9032], ["O", 0.0173, 0.1337, 0.4669], ["O", 0.7995, 0.2702, 0.8893], ["Ta", 0.3317, 0.6423, 0.0797], ["Ta", 0.2498, 0.1214, 0.1352], ["Ta", 0.0833, 0.7245, 0.3162], ["Ta", 0.886, 0.4156, 0.916], ["O", 0.6033, 0.8531, 0.9736], ["O", 0.1711, 0.998, 0.0525], ["O", 0.9386, 0.1963, 0.6891], ["O", 0.1839, 0.763, 0.4617], ["O", 0.5827, 0.4845, 0.3829], ["O", 0.0335, 0.3533, 0.8756], ["O", 0.0191, 0.8088, 0.0138], ["O", 0.2081, 0.335, 0.6287], ["O", 0.6061, 0.1393, 0.35], ["O", 0.8765, 0.1046, 0.275], ["Ta", 0.5173, 0.1341, 0.5061], ["Sm", 0.2273, 0.3598, 0.8941], ["O", 0.2869, 0.1768, 0.8452], ["O", 0.2306, 0.5159, 0.0228], ["Ta", 0.4968, 0.5134, 0.805], ["O", 0.6711, 0.2357, 0.5928], ["O", 0.9818, 0.587, 0.2051], ["O", 0.1898, 0.1048, 0.6244], ["O", 0.8111, 0.4797, 0.7762], ["O", 0.2643, 0.3604, 0.374], ["O", 0.6332, 0.9846, 0.1601], ["O", 0.5946, 0.478, 0.6508], ["O", 0.4684, 0.1225, 0.6829], ["O", 0.3154, 0.9352, 0.8446], ["O", 0.5333, 0.8712, 0.6804], ["O", 0.9983, 0.3423, 0.2684], ["O", 0.1216, 0.54, 0.3763], ["O", 0.4101, 0.0828, 0.1591], ["O", 0.6329, 0.8228, 0.342], ["O", 0.2932, 0.8851, 0.6186], ["O", 0.1714, 0.1093, 0.2753], ["Ta", 0.6578, 0.3922, 0.506], ["Ta", 0.9122, 0.6941, 0.0914], ["O", 0.3694, 0.519, 0.2172], ["O", 0.8936, 0.6942, 0.6937], ["O", 0.9388, 0.7999, 0.2364], ["Ta", 0.6847, 0.9987, 0.9765], ["O", 0.355, 0.538, 0.4859], ["Ta", 0.2011, 0.4637, 0.516], ["Ta", 0.6135, 0.8139, 0.1811], ["O", 0.982, 0.172, 0.0663], ["Sm", 0.1619, 0.4439, 0.2031], ["O", 0.3849, 0.0556, 0.4583], ["O", 0.4488, 0.7631, 0.472], ["O", 0.396, 0.6646, 0.7125], ["O", 0.9676, 0.68, 0.4553], ["Sm", 0.8105, 0.1322, 0.4558], ["O", 0.9123, 0.5889, 0.9618], ["O", 0.649, 0.0079, 0.5199], ["O", 0.569, 0.3884, 0.881], ["Ta", 0.3137, 0.0633, 0.7332], ["O", 0.7833, 0.3236, 0.4031]]}, "structure_after_r2scan": {"lattice_angstrom": [[11.241, 0.486, 0.276], [0.486, 11.585, -0.08], [0.276, -0.08, 10.661]], "sites_fractional": [["O", 0.5097, 0.2967, 0.4608], ["O", 0.8645, 0.9964, 0.0107], ["Sm", 0.2397, 0.0014, 0.4229], ["Sm", 0.9182, 0.4994, 0.402], ["O", 0.0575, 0.9737, 0.7965], ["O", 0.2303, 0.2711, 0.0733], ["O", 0.1226, 0.8848, 0.3281], ["O", 0.2706, 0.759, 0.9831], ["Ta", 0.5675, 0.1511, 0.1563], ["Sm", 0.6306, 0.2488, 0.7937], ["O", 0.6732, 0.7465, 0.5856], ["Ta", 0.0046, 0.7515, 0.6237], ["O", 0.7098, 0.2202, 0.162], ["Sm", 0.9622, 0.1332, 0.889], ["O", 0.0697, 0.5712, 0.6409], ["O", 0.4732, 0.2954, 0.2009], ["Ta", 0.8668, 0.2587, 0.2219], ["O", 0.7577, 0.516, 0.5516], ["O", 0.4879, 0.7819, 0.1137], ["O", 0.6081, 0.1311, 0.9641], ["Ta", 0.7451, 0.6159, 0.6997], ["O", 0.0413, 0.3702, 0.5071], ["O", 0.206, 0.6822, 0.2163], ["Ta", 0.431, 0.4081, 0.3259], ["Ta", 0.5698, 0.8599, 0.5282], ["O", 0.6013, 0.6347, 0.792], ["Sm", 0.4722, 0.7919, 0.8881], ["O", 0.145, 0.7606, 0.7365], ["O", 0.8349, 0.3979, 0.1017], ["O", 0.3141, 0.4908, 0.7524], ["O", 0.4496, 0.5924, 0.962], ["O", 0.7629, 0.7237, 0.1178], ["Sm", 0.0079, 0.9962, 0.1933], ["Ta", 0.3036, 0.7356, 0.5971], ["Ta", 0.0947, 0.2289, 0.5811], ["O", 0.9534, 0.9003, 0.5867], ["O", 0.772, 0.0598, 0.78], ["Ta", 0.1482, 0.8689, 0.884], ["O", 0.0683, 0.1198, 0.4569], ["O", 0.804, 0.2827, 0.8824], ["Ta", 0.31, 0.6251, 0.0749], ["Ta", 0.2614, 0.1112, 0.0635], ["Ta", 0.0765, 0.7283, 0.333], ["Ta", 0.8869, 0.4121, 0.9353], ["O", 0.6562, 0.8557, 0.9284], ["O", 0.1403, 0.0045, 0.0135], ["O", 0.9648, 0.1927, 0.6785], ["O", 0.1532, 0.7487, 0.4997], ["O", 0.556, 0.4905, 0.3977], ["O", 0.0367, 0.3319, 0.8998], ["O", 0.0274, 0.7934, 0.9876], ["O", 0.2021, 0.3391, 0.6541], ["O", 0.5567, 0.1084, 0.3258], ["O", 0.874, 0.1211, 0.3252], ["Ta", 0.5528, 0.1315, 0.5057], ["Sm", 0.2492, 0.3438, 0.8668], ["O", 0.2929, 0.1399, 0.859], ["O", 0.2176, 0.5134, 0.0206], ["Ta", 0.4647, 0.5126, 0.7976], ["O", 0.6906, 0.2258, 0.5708], ["O", 0.9947, 0.5969, 0.2149], ["O", 0.2408, 0.1242, 0.6092], ["O", 0.8066, 0.4968, 0.8008], ["O", 0.2809, 0.3713, 0.3885], ["O", 0.6504, 0.9837, 0.1329], ["O", 0.5809, 0.429, 0.6733], ["O", 0.4837, 0.1454, 0.6816], ["O", 0.3109, 0.9245, 0.8449], ["O", 0.5, 0.9111, 0.6973], ["O", 0.9936, 0.3504, 0.2694], ["O", 0.1191, 0.5436, 0.3918], ["O", 0.4207, 0.0785, 0.0959], ["O", 0.6123, 0.8373, 0.3409], ["O", 0.274, 0.907, 0.6148], ["O", 0.2033, 0.0808, 0.2264], ["Ta", 0.6509, 0.3912, 0.5007], ["Ta", 0.9315, 0.6954, 0.0856], ["O", 0.3763, 0.5184, 0.2113], ["O", 0.8679, 0.7137, 0.7277], ["O", 0.9517, 0.8084, 0.2311], ["Ta", 0.7214, 0.9974, 0.9337], ["O", 0.3128, 0.5753, 0.5263], ["Ta", 0.1829, 0.4801, 0.5506], ["Ta", 0.6275, 0.8279, 0.1675], ["O", 0.9674, 0.1782, 0.1011], ["Sm", 0.1596, 0.427, 0.2108], ["O", 0.4358, 0.0176, 0.5015], ["O", 0.4333, 0.7758, 0.49], ["O", 0.391, 0.6859, 0.7327], ["O", 0.9453, 0.6948, 0.4642], ["Sm", 0.864, 0.0726, 0.544], ["O", 0.9384, 0.5713, 0.9737], ["O", 0.6702, 0.9998, 0.5221], ["O", 0.4703, 0.3695, 0.8816], ["Ta", 0.3529, 0.0321, 0.709], ["O", 0.7756, 0.3556, 0.3772]]}, "run_times": ["r²SCAN and HSE06 on the channel's crystal in our DFT code (8 atoms): 8 s on 16 vCPUs (Intel Xeon).", "melt, quench and vibrations of the glass with PET-MAD, 6 runs (96 atoms): 1,750 to 2,171 s each on 4 vCPUs (AMD EPYC).", "r²SCAN relaxation of the glass in our DFT code, 6 runs (96 atoms): 201 to 700 s each on 16 vCPUs (AMD EPYC, Intel Xeon).", "levels of the glass in our DFT code, once with HSE06 and twice with dielectric-dependent PBE0, 6 runs (96 atoms): 224 to 387 s each on 16 vCPUs (AMD EPYC).", "melt and quench of the insulator on the channel with PET-MAD, 10 runs (276 atoms): 1,182 to 1,831 s each on 16 vCPUs (AMD EPYC).", "r²SCAN relaxation of the stack in our DFT code, 10 runs (372 atoms): 240 to 470 s each on 16 vCPUs (AMD EPYC, Intel Xeon)."]}